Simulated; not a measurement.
{"formula": "CrPt7", "space_group": "Fm-3m", "property": "relaxed structure and formation energy", "method": {"name": "r²SCAN", "program": "dft", "known_error": "On magnetic metals in our tests, it missed measured formation enthalpies by 0.08 eV per atom and volumes by 2% on average. Its competing phases and elements may have used any of our builds. Put on one zero, their energies agreed within 0.13 meV per atom in nine of ten, but about one magnetic run in fifty ended in another state."}, "notes": ["A learned potential took the relaxation's first steps, and DFT finished it. No distortion of lower symmetry was looked for, except any that an order of spins or orbitals brings, so the crystal may be unstable against one.", "The values with spin–orbit coupling rest on a further run, with no atom moved and the spins started along c. All the others leave it out.", "The hull is built from a list of measured and predicted phases of these elements, in the same method. Most of those were relaxed by a learned potential and then loosely by DFT, which in a few left the potential's cell as it was.", "In our tests the cohesive energies of 22 transition metals missed by 0.4 eV per atom on average, and a compound carries its elements' errors in proportion.", "The states at the Fermi level are averaged over about 0.1 eV.", "A label such as Pt1 counts that element's sites, in the structure's order.", "The formation energy is relative to antiferromagnetic bcc Cr and fcc Pt.", "Our list of phases has no other structure of this formula, so none was compared.", "r²SCAN puts the magnetic metals Cr, Fe and Co too low in energy beside many of their compounds, so one that has been made can seem unstable, most of all where that element is among its competing phases. In our tests, the formation energies of CoSb, Co₂P, Zr₂Co, HfCo₂, FeGe, FeSi and Cr₃Si lay about 0.1 to 0.2 eV per atom above measured ones, but those of Pt's alloys with Cr or Fe (CrPt₃, FePt, FePt₃ and Fe₃Pt) lay about as far below.", "r²SCAN can give a metal moments that are too large, or that the real one lacks, and can choose the wrong order."], "structure": {"cell": {"a": 7.852}, "sites": [["Cr", "4a", 0, 0, 0], ["Pt", "4b", 0.5, 0.5, 0.5], ["Pt", "24d", 0, 0.25, 0.25]], "relaxed_in": "r²SCAN", "before_relaxation": {"source": "a calculated one from the Alexandria database", "space_group": "Fm-3m", "cell": {"a": 7.901}, "sites": [["Cr", "4a", 0, 0, 0], ["Pt", "4b", 0.5, 0.5, 0.5], ["Pt", "24d", 0, 0.25, 0.25]]}}, "values": {"formation_energy_eV_per_atom": -0.164, "energy_above_hull_meV_per_atom": 23, "cohesive_energy_eV_per_atom": 5.57, "band_gap_eV": 0.0, "states_at_fermi_level_per_eV_per_atom": 1.49, "unenhanced_sommerfeld_coefficient_mJ_per_K2_per_mol_of_atoms": 3.52, "density_g_per_cm3": 19.45, "volume_Å3_per_atom": 15.13, "magnetic_order": "ferromagnetic", "kind_of_order_is_decided_in_this_method": true, "net_moment_μB_per_formula_unit": 4.31, "formation_energy_with_spin_orbit_eV_per_atom": -0.162, "band_gap_with_spin_orbit_eV": 0.0, "states_at_fermi_level_with_spin_orbit_per_eV_per_atom": 1.42, "dimensions_of_bonding": 3, "is_polar": false, "nearest_neighbours_Å": {"Cr–Pt": 2.78, "Pt–Pt": 2.78}, "neighbours": {"Cr": "12 Pt at 2.78 Å [cuboctahedron]", "Pt1": "12 Pt at 2.78 Å [cuboctahedron]", "Pt2": "2 Cr at 2.78 Å and 10 Pt at 2.78 Å [cuboctahedron]"}, "lowest_mixture_of_other_formulas": [{"formula": "CrPt8", "space_group": "I4/mmm", "share_of_atoms": 0.75, "formation_energy_eV_per_atom": -0.17, "structure_is_by_analogy": true}, {"formula": "CrPt5", "space_group": "Cmmm", "share_of_atoms": 0.25, "formation_energy_eV_per_atom": -0.239, "structure_is_from": "Alexandria"}], "energy_above_that_mixture_meV_per_atom": 23}, "run_times": {"relaxation_and_ground_state": ["The learned potential PET-OMat, first guess at the structure, which DFT may not use (8 atoms): 9 s on 4 vCPUs (Intel Xeon).", "r²SCAN single point, 6 runs (8 atoms, spin-polarised): from 9 s (7×7×7 k-mesh, light settings) to 29 s (1,024 k-points) on 4 vCPUs (Intel Xeon), summing to 91 s.", "r²SCAN single point, 5 runs (spin-polarised): from 13 s (16 atoms, 216 k-points, light settings) to 1.8 min (32 atoms, 256 k-points) on 16 vCPUs, summing to 3.4 min.", "r²SCAN relaxation (8 atoms, 7×7×7 k-mesh, spin-polarised, 4 steps): 23 s on 4 vCPUs (Intel Xeon).", "r²SCAN relaxation, 2 runs (spin-polarised): 43 s (16 atoms, 196 k-points, 6 steps) and 90 s (32 atoms, 100 k-points, 4 steps) on 16 vCPUs (Intel Xeon).", "r²SCAN single point with band energies (8 atoms, 1,024 k-points, bands at 72 k-points, spin-polarised): 16 s on 16 vCPUs (Intel Xeon).", "r²SCAN single point with density of states (8 atoms, 6×6×6 k-mesh, 12×12×12 k-mesh for the density of states, spin-polarised): 23 s on 4 vCPUs (Intel Xeon).", "r²SCAN+SOC single point with density of states (8 atoms, 6×6×6 k-mesh, 12×12×12 k-mesh for the density of states): 35 s on 16 vCPUs (Intel Xeon).", "Together these used 1.9 vCPU-hours."]}}